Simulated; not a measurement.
{"formula": "AuGaTe", "space_group": "P2_1/c", "property": "band gap", "method": {"name": "HSE06, without phonons or spin–orbit coupling, but for the values that name the coupling", "program": "dft"}, "notes": ["HSE06's band edges were sought on its k-mesh, at points where the ground state's bands lie at or near their edges, and where its own levels pointed to a narrower gap. So a place that symmetry doesn't fix is usually taken from those bands, and is only rough.", "The change that spin–orbit coupling makes to the gap is from HSE06 made self-consistent with it.", "Coordinates of k are in the reciprocal axes of the conventional cell."], "values": {"band_gap_eV": 0.55, "gap_type": "indirect", "valence_top_at": "near k = (0.33, 0, 0.25)", "conduction_bottom_at": "near k = (0.44, 0.4, −0.21)", "least_direct_gap_eV": 0.86, "least_direct_gap_at": "near k = (0.45, 0.4, −0.16)", "band_gap_with_spin_orbit_eV": 0.58, "least_direct_gap_with_spin_orbit_eV": 0.86}, "structure": {"cell": {"a": 6.75, "b": 6.588, "c": 7.493, "beta": 115.87}, "sites": [["Au", "4e", 0.2329, 0.238, 0.2467], ["Ga", "4e", 0.1192, 0.6064, 0.7965], ["Te", "4e", 0.3535, 0.6201, 0.1992]], "relaxed_in": "r²SCAN+rVV10", "starting_structure": "a calculated one from the Alexandria database"}, "ground_state": {"method": "r²SCAN+rVV10", "program": "dft", "energy_above_hull_meV_per_atom": 34, "band_gap_eV": 0.35, "band_gap_with_spin_orbit_eV": 0.38, "magnetic_order": "none"}, "notes_on_the_results": {"on_the_method": {"known_error": "In our tests on 27 semiconductors to which it gave under 1 eV, HSE06 missed the measured gap by 0.2 eV on average."}}, "run_times": {"this_property": ["HSE06 single point with band energies, 2 runs (12 atoms): 22 s (20 k-points, bands at 3 k-points) and 59 s (48 k-points, bands at 7 k-points) on 16 vCPUs (AMD EPYC).", "HSE06+SOC single point with band energies (12 atoms, 20 k-points, bands at 3 k-points): 2.4 min on 32 vCPUs (AMD EPYC).", "Together these used 98 vCPU-minutes."]}}